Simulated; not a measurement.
{"formula": "Sc2V4Ge3C3", "space_group": "C2/c", "property": "electric field gradients and quadrupole couplings", "method": {"name": "r²SCAN", "program": "dft", "known_error": "In our tests on 74 crystals, 83 quadrupole couplings of various elements lay typically 10% from the measured ones, and within 25% four times in five, though small ones can be far off."}, "notes": ["The gradients are for atoms at rest. Vzz is the tensor's principal value of largest size. A coupling is the size of eQVzz/h, for the isotope's tabulated quadrupole moment Q (Stone, IAEA, INDC(NDS)-0833, 2021). A site's number counts its element's sites in the structure's order."], "caution": "Some of these results are doubtful; see the notes after them.", "structure": {"cell": {"a": 9.235, "b": 5.322, "c": 13.099, "beta": 104.25}, "sites": [["Sc", "8f", 0.0409, 0.079, 0.8923], ["V", "8f", 0.1115, 0.4077, 0.0792], ["V", "8f", 0.2264, 0.4221, 0.4209], ["Ge", "4e", 0, 0.5049, 0.25], ["Ge", "8f", 0.2072, 0.12, 0.2531], ["C", "4c", 0.25, 0.25, 0], ["C", "8f", 0.0873, 0.2615, 0.4998]], "relaxed_in": "r²SCAN", "starting_structure": "a calculated one from the Open Quantum Materials Database"}, "values": {"sites": {"Sc": {"Vzz_1e21_V_per_m2": 0.87, "asymmetry": 0.97, "isotope": "45Sc", "quadrupole_coupling_size_MHz": 4.62, "highest_NQR_line_MHz": 0.891}, "V1": {"Vzz_1e21_V_per_m2": -2.23, "asymmetry": 0.97, "isotope": "51V", "quadrupole_coupling_size_MHz": 2.8, "highest_NQR_line_MHz": 0.54}, "V2": {"Vzz_1e21_V_per_m2": 2.12, "asymmetry": 0.99, "isotope": "51V", "quadrupole_coupling_size_MHz": 2.67, "highest_NQR_line_MHz": 0.511}, "Ge1": {"Vzz_1e21_V_per_m2": -17.3, "asymmetry": 0.1, "isotope": "73Ge", "quadrupole_coupling_size_MHz": 82.2, "highest_NQR_line_MHz": 13.7}, "Ge2": {"Vzz_1e21_V_per_m2": -17.1, "asymmetry": 0.1, "isotope": "73Ge", "quadrupole_coupling_size_MHz": 81.0, "highest_NQR_line_MHz": 13.5}, "C1": {"Vzz_1e21_V_per_m2": 1.06, "asymmetry": 0.24}, "C2": {"Vzz_1e21_V_per_m2": -0.49, "asymmetry": 0.78}}}, "ground_state": {"method": "r²SCAN", "program": "dft", "energy_above_hull_meV_per_atom": 54, "magnetic_order": "none"}, "notes_on_the_results": {"notes": ["By Löwdin's projections, V1's d orbitals hold 3.88 electrons, and dxy + dx²−y² − (dxz + dyz)/2 − dz² is −0.13, with z along the axis of Vzz; V2's d orbitals hold 3.88 electrons, and dxy + dx²−y² − (dxz + dyz)/2 − dz² is +0.08, with z along the axis of Vzz. These counts move charge from anions to cations, so they compare only between sites with like neighbours, and to about 0.03 electron. A positive imbalance makes Vzz more positive, but uneven p orbitals, which aren't counted, often outweigh it.", "At Sc, Ge1, Ge2, C1 and C2, a coarser mesh of k-points may change the gradient by up to a quarter, or by 0.04 × 10²¹ V/m² where it is small.", "Where the asymmetry is near 1, Vzz's sign and axis say little."]}, "run_times": {"this_property": ["r²SCAN single point with electric field gradients, 2 runs (24 atoms): 38 s (288 k-points) and 78 s (676 k-points) on 16 vCPUs (Intel Xeon).", "r²SCAN single point (24 atoms, 288 k-points): 58 s on 16 vCPUs (Intel Xeon).", "Together these used 46 vCPU-minutes."]}}